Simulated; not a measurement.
{"formula": "RuRh4Al5", "space_group": "P4/mmm", "property": "relaxed structure and formation energy", "method": {"name": "r²SCAN", "program": "dft", "known_error": "On alloys and other crystals with few anions or none in our tests, it missed measured formation enthalpies by 0.05 eV per atom and volumes by 1.5% on average. Its competing phases and elements may have used any of our builds. Put on one zero, their energies agreed within 0.13 meV per atom in nine of ten, but about one magnetic run in fifty ended in another state."}, "notes": ["A learned potential took the relaxation's first steps, and DFT finished it. No distortion of lower symmetry was looked for, except any that an order of spins or orbitals brings, so the crystal may be unstable against one.", "The hull is built from a list of measured and predicted phases of these elements, in the same method. Most of those were relaxed by a learned potential and then loosely by DFT, which in a few left the potential's cell as it was.", "In our tests the cohesive energies of 22 transition metals missed by 0.4 eV per atom on average, and a compound carries its elements' errors in proportion.", "The states at the Fermi level are averaged over about 0.1 eV.", "A label such as Rh1 counts that element's sites, in the structure's order.", "The formation energy is relative to hcp Ru, fcc Rh and fcc Al.", "Our list of phases has no other structure of this formula, so none was compared."], "values": {"formation_energy_eV_per_atom": -1.104, "energy_above_hull_meV_per_atom": 16, "cohesive_energy_eV_per_atom": 5.71, "band_gap_eV": 0.0, "states_at_fermi_level_per_eV_per_atom": 0.23, "unenhanced_sommerfeld_coefficient_mJ_per_K2_per_mol_of_atoms": 0.54, "density_g_per_cm3": 8.15, "volume_Å3_per_atom": 13.2, "magnetic_order": "none", "dimensions_of_bonding": 3, "is_polar": false, "nearest_neighbours_Å": {"Ru–Al": 2.54, "Rh–Al": 2.55}, "neighbours": {"Ru": "8 Al at 2.54 Å, 4 Ru at 2.98 Å and 2 Rh at 2.99 Å", "Rh1": "8 Al (4 at 2.55 and 4 at 2.63 Å), 5 Rh (1 at 2.96 and 4 at 2.98 Å) and 1 Ru at 2.99 Å", "Rh2": "8 Al (4 at 2.58 and 4 at 2.60 Å) and 6 Rh (2 at 2.96 and 4 at 2.98 Å)", "Al1": "8 Rh at 2.58 Å and 6 Al (4 at 2.98 and 2 at 3.00 Å)", "Al2": "4 Ru at 2.54 Å, 4 Rh at 2.63 Å and 6 Al (1 at 2.84, 4 at 2.98 and 1 at 3.01 Å)", "Al3": "8 Rh (4 at 2.55 and 4 at 2.60 Å) and 6 Al (4 at 2.98, 1 at 3.00 and 1 at 3.01 Å)"}, "lowest_mixture_of_other_formulas": [{"formula": "RuRh5Al6", "space_group": "Immm", "share_of_atoms": 0.6, "formation_energy_eV_per_atom": -1.133, "structure_is_by_analogy": true}, {"formula": "RuRh3Al4", "space_group": "Pmmm", "share_of_atoms": 0.4, "formation_energy_eV_per_atom": -1.1, "structure_is_from": "Alexandria"}], "energy_above_that_mixture_meV_per_atom": 16}, "structure": {"cell": {"a": 2.981, "c": 14.854}, "sites": [["Ru", "1a", 0, 0, 0], ["Rh", "2g", 0, 0, 0.2012], ["Rh", "2g", 0, 0, 0.4003], ["Al", "1d", 0.5, 0.5, 0.5], ["Al", "2h", 0.5, 0.5, 0.0957], ["Al", "2h", 0.5, 0.5, 0.2981]], "relaxed_in": "r²SCAN", "before_relaxation": {"source": "a calculated one from the Open Quantum Materials Database", "space_group": "P4/mmm", "cell": {"a": 3.007, "c": 15.002}, "sites": [["Ru", "1a", 0, 0, 0], ["Rh", "2g", 0, 0, 0.2009], ["Rh", "2g", 0, 0, 0.4002], ["Al", "1d", 0.5, 0.5, 0.5], ["Al", "2h", 0.5, 0.5, 0.0958], ["Al", "2h", 0.5, 0.5, 0.2979]]}}, "notes_on_the_results": {"notes": ["The relaxed crystal is itself among the listed phases, one from OQMD.", "No lower state came from starting with parallel or opposed spins."]}, "run_times": {"relaxation_and_ground_state": ["The learned potential PET-MAD, first guess at the structure, which DFT may not use (10 atoms): 19 s on 4 vCPUs (AMD EPYC).", "r²SCAN single point, 6 runs (10 atoms): from 9 s (288 k-points, light settings) to 18 s (288 k-points, spin-polarised, light settings) on 4 vCPUs (AMD EPYC), summing to 75 s.", "r²SCAN single point, 4 runs (20 atoms, 144 k-points, spin-polarised, light settings): 8 to 14 s each on 16 vCPUs (AMD EPYC), summing to 41 s.", "r²SCAN relaxation (10 atoms, 324 k-points, 6 steps): 9 s on 16 vCPUs (AMD EPYC).", "r²SCAN single point with band energies (10 atoms, 507 k-points, bands at 169 k-points): 8 s on 16 vCPUs (AMD EPYC).", "Together these used 22 vCPU-minutes."]}}